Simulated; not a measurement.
{"formula": "Zn2VO(PO4)2", "space_group": "I4cm", "property": "relaxed structure and formation energy", "method": {"name": "r²SCAN+U (U = 1 eV on V)", "program": "dft", "known_error": "On oxides and halides with a U in our tests, it missed measured formation enthalpies by 0.03 eV per atom and volumes by 1% on average. Its competing phases and elements may have used any of our builds. Put on one zero, their energies agreed within 0.13 meV per atom in nine of ten, but about one magnetic run in fifty ended in another state."}, "notes": ["A learned potential took the relaxation's first steps, and DFT finished it. No distortion of lower symmetry was looked for, except any that an order of spins or orbitals brings, so the crystal may be unstable against one.", "The hull is built from a list of measured and predicted phases of these elements, in the same method. Most of those were relaxed by a learned potential and then loosely by DFT, which in a few left the potential's cell as it was.", "The energies of the metals with a U, and of O₂, F₂ and Cl₂, each have a shift that is fitted to measured formation enthalpies.", "A label such as O1 counts that element's sites, in the structure's order.", "The formation energy is relative to hcp Zn, V's fitted energy, black P (measured enthalpies usually start from red P or else from white P, which lies higher) and O₂'s fitted energy.", "Our list of phases has no other structure of this formula, so none was compared.", "In our tests on six oxides and oxyhalides of Ti or V with one d electron, the gap in r²SCAN with a U was 0.1 to 0.7 eV too narrow in three, but about 0.8 too wide in the three whose measured gaps are only 0.1 to 0.2 eV.", "r²SCAN+U can choose the wrong magnetic order, or give one to a crystal that really has none.", "A U can give moments to a compound with one d electron that really has none, as it does the metal SrVO₃, and VO₂, whose ions really pair."], "caution": "Some of these results are doubtful; see the notes after them.", "values": {"formation_energy_eV_per_atom": -2.316, "energy_above_hull_meV_per_atom": 5, "band_gap_eV": 3.05, "gap_is_direct": true, "least_direct_gap_eV": 3.05, "density_g_per_cm3": 3.58, "volume_Å3_per_atom": 12.86, "magnetic_order": "antiferromagnetic", "kind_of_order_is_decided_in_this_method": true, "net_moment_μB_per_formula_unit": 0.0, "dimensions_of_bonding": 3, "is_polar": true, "nearest_neighbours_Å": {"P–O": 1.49, "V–O": 1.58, "Zn–O": 1.88}, "neighbours": {"Zn": "5 O (1 at 1.88, 2 at 2.01 and 2 at 2.13 Å) [ZnO₅ square pyramid]", "V": "5 O (1 at 1.58 and 4 at 2.01 Å) [VO₅ square pyramid]", "P": "4 O (1 at 1.49, 1 at 1.54 and 2 at 1.56 Å)", "O1": "1 V at 1.58 Å", "O2": "1 P at 1.54 Å and 2 Zn at 2.01 Å", "O3": "1 P at 1.49 Å and 1 Zn at 1.88 Å (P–O–Zn 170°)", "O4": "1 P at 1.56 Å, 1 V at 2.01 Å and 1 Zn at 2.13 Å"}, "shortest_distances_of_other_pairs_Å": {"Zn–Zn": 2.98, "Zn–V": 3.86}, "lowest_mixture_of_other_formulas": [{"formula": "Zn3(PO4)2", "space_group": "C2/c", "share_of_atoms": 0.58, "formation_energy_eV_per_atom": -2.224, "structure_is_from": "the Materials Project"}, {"formula": "V4O5(PO4)2", "space_group": "P1", "share_of_atoms": 0.226, "formation_energy_eV_per_atom": -2.478, "structure_is_from": "the Materials Project"}, {"formula": "Zn3V4(PO4)6", "space_group": "P-1", "share_of_atoms": 0.11, "formation_energy_eV_per_atom": -2.454, "structure_is_from": "the Materials Project"}, {"formula": "VO(PO4)", "space_group": "P4/n", "share_of_atoms": 0.083, "formation_energy_eV_per_atom": -2.397, "structure_is_from": "the Materials Project"}], "energy_above_that_mixture_meV_per_atom": 5}, "measured": ["Measured at 293 K: a = 8.923 Å and c = 9.039 Å (Lii and Tsai, Journal of Solid State Chemistry, 1991; COD 1545314). The relaxed volume is 0.1% larger. In the measured cell, the relaxed fractional coordinates put every atom within 0.04 Å of its measured place.", "The measured magnetic order is antiferromagnetic, with antiparallel neighbours in the ab plane, parallel along c, down to 1.5 K, by nuclear magnetic resonance, on a polycrystal (Yogi et al., arXiv:1409.3076, 2014).", "The measured Néel temperature is 3.8 K, from the heat capacity, on a polycrystal (Yogi et al., arXiv:1409.3076, 2014).", "The measured direction of the moments is along c (quoted by Yogi et al., arXiv:1409.3076, 2014).", "A real order can be non-collinear, or repeat over a longer distance than any of the few arrangements that are calculated.", "Measured: volume 12.85 Å³/atom (293 K, diffraction)."], "structure": {"cell": {"a": 8.91, "c": 9.07}, "sites": [["Zn", "8c", 0.1182, 0.6182, 0], ["V", "4a", 0, 0, 0.164], ["P", "8c", 0.1937, 0.6937, 0.6448], ["O", "4a", 0, 0, 0.3382], ["O", "8c", 0.105, 0.605, 0.5275], ["O", "8c", 0.1493, 0.6493, 0.797], ["O", "16d", 0.1354, 0.173, 0.6121]], "relaxed_in": "r²SCAN+U (U = 1 eV on V)", "before_relaxation": {"source": "a measured one from the Crystallography Open Database", "space_group": "I4cm", "cell": {"a": 8.923, "c": 9.039}, "sites": [["Zn", "8c", 0.1181, 0.6181, 0], ["V", "4a", 0, 0, 0.1624], ["P", "8c", 0.1933, 0.6933, 0.6431], ["O", "4a", 0, 0, 0.336], ["O", "8c", 0.104, 0.604, 0.5266], ["O", "8c", 0.1518, 0.6518, 0.7945], ["O", "16d", 0.1355, 0.1729, 0.6087]]}}, "notes_on_the_results": {"notes": ["Through its 5 O, Zn shares edges with 1 Zn and 1 P, and corners with 2 V and 3 P. Through its 5 O, V shares corners with 4 Zn and 4 P. Through its 4 O, P shares an edge with 1 Zn, and corners with 3 Zn and 2 V.", "The relaxed crystal is itself among the listed phases, one from the Materials Project, and the Materials Project or the COD lists a sample in its space group.", "Occupations of the d shells' natural orbitals, out of 1 for each spin, with U = 1 eV on V: V, majority 0.99, 0.37, 0.31 × 2, 0.21 and minority 0.32, 0.23 × 2, 0.20, 0.06.", "The electrons with a U may settle in several states, and this is the lowest that a search found in this cell.", "The band gap is direct, at the zone-boundary point k = (0.5, 0.5, 0). The valence bands are as high at the zone-boundary point k = (0.5, 0, 0.5), to within 0.01 eV. Here k is in the reciprocal axes of the conventional cell."]}, "run_times": {"relaxation_and_ground_state": ["The learned potential PET-OMat, first guess at the structure, which DFT may not use (28 atoms): 11 s on 4 vCPUs (AMD EPYC).", "r²SCAN+U single point, 8 runs (28 atoms): from 13 s (3×3×3 k-mesh, light settings) to 29 s (3×3×3 k-mesh, spin-polarised) on 4 vCPUs (AMD EPYC), summing to 2.8 min.", "r²SCAN+U single point, 7 runs (spin-polarised): from 15 s to 26 s (both of those: 56 atoms, 16 k-points, light settings) on 16 vCPUs (AMD EPYC), summing to 2.2 min.", "r²SCAN+U search for the lowest filling of the orbitals, 2 runs (28 atoms, 2×2×2 k-mesh, spin-polarised, light settings): 16 to 34 s each on 4 vCPUs (AMD EPYC).", "r²SCAN+U relaxation (28 atoms, 3×3×3 k-mesh, spin-polarised, 6 steps): 23 s on 16 vCPUs (AMD EPYC).", "r²SCAN+U single point with band energies, 2 runs (28 atoms, 5×5×5 k-mesh, spin-polarised): 40 s (bands at 42 k-points) and 49 s (bands at 46 k-points) on 16 vCPUs (AMD EPYC).", "Together these used 81 vCPU-minutes."]}}